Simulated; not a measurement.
{"material": "P4/mmm FePt(001) on Fd-3m TiW(100) [bcc (100)]", "family": "joints between two conductors", "design": {"substrate": "TiW", "film": "FePt", "fit": 1}, "method": "One abrupt interface between two stoichiometric slabs in vacuum, at 0 K, with the film strained to the substrate. Indices are on the axes of each space group's standard setting. Each crystal was relaxed beforehand in r²SCAN+rVV10 in VASP. The learned potential PET-MAD ranked its faces and endings, and with D3 chose the arrangement, and but for magnetic metals and some other magnets set the film's thinning and inner displacements and each slab's far face, which DFT holds as they are. r²SCAN+rVV10 in our DFT code (PAW, 480 eV, dipole correction) relaxed up to 6 Å on each side of the interface, and the same atoms of each slab alone, for up to three pairs of endings. The values are those of the pair with the highest work of separation less the cost of its two cuts, which is the potential's less what the bare slabs gain in DFT.", "check_against_measurements": {"summary": "The works were compared with published values for 30 pairs. The 6 pairs of solid elements, whose values rest on estimated surface energies, were 0.27 J/m² off (root mean square), but the 24 of a metal on a carbide, nitride or boride, mostly measured as liquid drops and then raised by 28% (the median by which the solid metals' calculated surface energies exceed their liquids' measured surface tensions), were 1.3 J/m² too high on average, and their differences hardly beat predicting none (1.15 against 1.26 J/m²). The work functions of 41 faces, nearly all of elements, were 0.31 eV off, and 0.11 eV too low on average. Works between other compounds, and the distance, are unchecked. About a fifth of the library was added after this comparison: most of its magnets, ordered alloys and semimetals, every crystal of over 24 atoms, and those with Pr, Nd or a noble gas.", "properties": {"work of separation": {"bar": "missed, with an error in a change of 1.18 J/m², against a bar of 0.45 and 1.44 for predicting no change", "least_change_taken_as_resolved": "1.45 J/m²"}, "contact potential": {"bar": "missed, with an error in a change of 0.41 eV, against a bar of 0.30 and 0.82 for predicting no change", "least_change_taken_as_resolved": "0.45 eV"}}}, "warnings": ["TiW is a small ordered cell, which stands for a crystal whose mixed atoms are usually disordered.", "Nothing tests how far the two crystals would react in time, or whether this interface could be grown. Other faces, endings or oxygen contents can give very different values."], "substrate": {"formula": "TiW", "space_group": "Fd-3m", "lattice_lengths_A": [6.341, 6.341, 6.341], "face": "(100)", "cells_in_the_ending": 1, "outer_planes_before_relaxing": "TiW, TiW at 1.6 Å", "on_the_relaxed_bare_face": "each element's outermost atom lies at a depth of 0.0 Å for Ti and 0.2 Å for W", "bare_work_function_eV": 3.83}, "film": {"formula": "FePt", "space_group": "P4/mmm", "lattice_lengths_A": [2.727, 2.727, 3.709], "face": "(001)", "cells_in_the_ending": 1, "outer_planes_before_relaxing": "Pt, Fe at 1.9 Å", "on_the_relaxed_bare_face": "each element's outermost atom lies at a depth of 0.0 Å for Pt and 1.6 Å for Fe", "note": "The lattice lengths are the unstrained crystal's, and the bare levels the strained film's.", "bare_work_function_eV": 5.16}, "fit": "5 cells of FePt(001) on 2 of TiW(100), with [2-10] along [001], in 40.2 Å² and 72 atoms; the film is strained by +4.0% and +4.0% in the plane and −4.4% along its normal", "values": {"work_of_separation_J_per_m2": 4.63, "shortest_distance_across_A": 2.43, "contact_potential_eV": 1.33}, "standard_errors": {}, "definitions": {"work_of_separation_J_per_m2": "The energy to part the interface into two relaxed slabs, with the film still strained.", "shortest_distance_across_A": "The shortest distance between an atom of the substrate and one of the film.", "contact_potential_eV": "The film's work function less the substrate's, on the bare faces that join."}, "search": ["the learned potential PET-MAD, with D3's dispersion, relaxed 32 placings of 2 pairs of endings, and has a work of separation of 4.69 J/m² for this one", "TiW ends, before relaxing and in one cell of its face, in TiW, TiW at 1.6 Å", "FePt ends, before relaxing and in one cell of its face, in Pt, Fe at 1.9 Å", "TiW's indices are on its ordered cell's axes, and its (100) is the (100) face of its parent bcc", "the potential has no spin, and was given Cr in place of Fe", "in the search, ferromagnetic FePt kept its bulk's structure throughout"], "other_endings": ["in the same DFT with FePt ending in Fe, Pt at 1.9 Å, which ranks 0.50 J/m² behind: contact potential +0.49 eV and work of separation 4.27 J/m², with a bare work function of 4.33 eV for FePt and Fe–Ti nearest across (its joined cell's furthest atom, of Ti, moved 0.41 Å; less sure, for an unsettled relaxation)"], "bonding": "shortest distance across 2.43 Å (Pt–Ti, the film's atom first); contacts within 1.17 times their covalent radii and 0.7 Å of both atoms' shortest: Pt–Ti 14.9 per nm² at 2.43–2.85 Å, Pt–W 17.4 per nm² at 2.57–3.11 Å", "structure": {"cell_A": [[4.484, 4.484, 0.0], [-4.484, 4.484, 0.0], [0.0, 0.0, 40.32]], "symbols": "Ti W Ti W Ti W Ti W Ti W Ti W Ti W Ti W Ti W Ti W Ti W Ti W Ti W Ti W Ti W Ti W Fe Pt Fe Pt Fe Pt Fe Pt Fe Pt Fe Pt Fe Pt Fe Pt Fe Pt Fe Pt Fe Pt Fe Pt Fe Pt Fe Pt Fe Pt Fe Pt Fe Pt Fe Pt Fe Pt Fe Pt", "substrate_atoms": 32, "positions_from_the_learned_potential_A": [[-2.24, 4.48, 7.34], [-0.0, 2.24, 7.59], [-2.24, 6.72, 8.92], [0.0, 8.97, 8.94], [-0.0, 2.24, 10.51], [-2.24, 4.48, 10.55], [0.0, 0.0, 12.11], [2.24, 2.24, 12.11], [-2.24, 4.48, 13.69], [-0.0, 2.24, 13.69], [2.2, 2.24, 15.29], [-4.48, 4.49, 15.26], [-0.01, 2.26, 16.9], [-2.25, 4.48, 16.9], [-0.03, 8.65, 18.57], [2.17, 2.27, 18.25], [2.25, 4.48, 7.34], [-0.0, 6.73, 7.59], [2.24, 6.72, 8.92], [0.0, 4.48, 8.94], [-0.0, 6.73, 10.51], [2.24, 4.48, 10.55], [-0.0, 4.48, 12.11], [2.24, 6.73, 12.11], [2.24, 4.49, 13.69], [-0.0, 6.73, 13.69], [-2.19, 2.26, 15.3], [-0.01, 4.49, 15.25], [0.0, 6.74, 16.74], [2.24, 4.5, 16.83], [-0.01, 4.85, 18.49], [-2.15, 2.22, 18.34], [1.15, 1.87, 32.98], [-2.43, 4.56, 31.21], [1.15, 1.87, 29.44], [-2.43, 4.56, 27.66], [1.15, 1.87, 25.89], [-2.43, 4.56, 24.12], [1.15, 1.87, 22.34], [-2.43, 4.56, 20.57], [-0.64, 5.45, 32.98], [0.26, 3.66, 31.21], [-0.64, 5.45, 29.44], [0.26, 3.66, 27.66], [-0.64, 5.45, 25.89], [0.26, 3.66, 24.12], [-0.64, 5.45, 22.34], [0.26, 3.66, 20.57], [0.26, 8.14, 32.98], [1.15, 6.35, 31.21], [0.26, 8.14, 29.44], [1.15, 6.35, 27.66], [0.26, 8.14, 25.89], [1.15, 6.35, 24.12], [0.26, 8.14, 22.34], [1.15, 6.35, 20.57], [-1.54, 2.76, 32.98], [-0.64, 0.97, 31.21], [-1.54, 2.76, 29.44], [-0.64, 0.97, 27.66], [-1.54, 2.76, 25.89], [-0.64, 0.97, 24.12], [-1.54, 2.76, 22.34], [-0.64, 0.97, 20.57], [2.05, 4.56, 32.98], [-1.54, 7.25, 31.21], [2.05, 4.56, 29.44], [-1.54, 7.25, 27.66], [2.05, 4.56, 25.89], [-1.54, 7.25, 24.12], [2.05, 4.56, 22.34], [-1.54, 7.25, 20.57]], "relaxed_positions_A": [[-2.24, 4.48, 7.34], [-0.0, 2.24, 7.59], [-2.24, 6.72, 8.92], [0.0, 8.97, 8.94], [-0.0, 2.24, 10.51], [-2.24, 4.48, 10.55], [0.0, 0.0, 12.11], [2.24, 2.24, 12.11], [-2.25, 4.48, 13.7], [-0.0, 2.24, 13.71], [2.19, 2.24, 15.33], [-4.47, 4.5, 15.29], [-0.01, 2.25, 16.99], [-2.25, 4.49, 16.92], [-0.05, 8.59, 18.59], [2.2, 2.29, 18.34], [2.25, 4.48, 7.34], [-0.0, 6.73, 7.59], [2.24, 6.72, 8.92], [0.0, 4.48, 8.94], [-0.0, 6.73, 10.51], [2.24, 4.48, 10.55], [0.0, 4.48, 12.11], [2.24, 6.73, 12.11], [2.24, 4.48, 13.69], [-0.0, 6.73, 13.7], [-2.21, 2.25, 15.33], [-0.02, 4.47, 15.29], [-0.01, 6.73, 16.75], [2.23, 4.49, 16.84], [0.03, 4.85, 18.58], [-2.23, 2.2, 18.35], [1.3, 1.78, 32.86], [-2.29, 4.47, 31.09], [1.3, 1.78, 29.31], [-2.29, 4.47, 27.54], [1.3, 1.78, 25.77], [-2.29, 4.47, 24.06], [1.3, 1.62, 22.23], [-2.27, 4.48, 20.03], [-0.49, 5.37, 32.86], [0.4, 3.58, 31.09], [-0.49, 5.37, 29.31], [0.4, 3.58, 27.54], [-0.49, 5.37, 25.77], [0.43, 3.56, 23.99], [-0.6, 5.18, 22.19], [0.48, 3.46, 20.51], [0.4, 8.06, 32.86], [1.3, 6.27, 31.09], [0.4, 8.06, 29.31], [1.3, 6.27, 27.54], [0.4, 8.06, 25.77], [1.27, 6.28, 23.91], [0.51, 8.25, 22.19], [1.25, 6.27, 20.69], [-1.39, 2.68, 32.86], [-0.49, 0.89, 31.09], [-1.39, 2.68, 29.31], [-0.49, 0.89, 27.54], [-1.39, 2.68, 25.77], [-0.52, 0.91, 23.99], [-1.39, 2.85, 22.24], [-0.57, 1.01, 20.52], [2.2, 4.47, 32.86], [-1.39, 7.16, 31.09], [2.2, 4.47, 29.31], [-1.39, 7.16, 27.54], [2.2, 4.47, 25.77], [-1.37, 7.15, 23.92], [2.2, 4.47, 22.25], [-1.33, 7.16, 20.7]], "largest_force_eV_per_A": 0.059}, "run_times": ["structure search with the learned potential PET-MAD and D3 (72 atoms): 102 s on 16 vCPUs (Intel Xeon).", "r²SCAN+rVV10 relaxation of a slab in our DFT code, 9 runs (32 to 72 atoms): 56 to 5,366 s each on 16 vCPUs (AMD EPYC, Intel Xeon).", "r²SCAN+rVV10 single point of a slab in our DFT code (72 atoms): 13,342 s on 16 vCPUs (AMD EPYC).", "r²SCAN+rVV10 single point of a slab in our DFT code, 3 runs (32 to 40 atoms): 19 to 58 s each on 16 vCPUs (AMD EPYC).", "r²SCAN+rVV10 single point of a slab in our DFT code (72 atoms): 1,216 s on 60 vCPUs (Intel Xeon)."]}